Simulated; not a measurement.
{"series": "dissociative adsorption, as the crystal changes (reaction: AsH₃(g) → AsH₂* + H*; face: (001)-2×1; cover of the other sites: none; site: the two atoms of one dimer; strain: strained by −3.0% in its plane)", "what_changes": "the crystal", "about": "These values are gathered from the members' own records, and the series may have further members that aren't given here. A pair of members is compared in the methods that have both. The methods disagree on it if two put it in opposite orders, each by more than any stated margin, and it's otherwise too close to tell if one is within that margin. Signs are counted likewise. A percentage is null where the mean size is within the margin. Agreement between methods doesn't show that they're right.", "quantities": [{"quantity": "the barrier from the lowest earlier minimum on the surface to the saddle, in eV", "methods_and_checks": ["Plane-wave PAW DFT on slabs in the DFT code, with no zero-point terms. A learned potential proposed the structures, r²SCAN+rVV10 converged them, and any other method is a single point on those. This sort of step missed our check against measurements. Against 3 measured activation energies of hydrides' and HCl's sticking on Si(001) and Ge(001), with zero-point terms added and the lowest of our mechanisms for each, r²SCAN+rVV10 was off by 0.33 eV on average (98% of their mean size), and too low in each. On the same structures the error was 0.26 eV (77%) in HSE06-D3(BJ), 0.21 eV (62%) in rev-vdW-DF2, 0.19 eV (57%) in RPBE. An apparent activation energy of sticking is only a rough measure of the saddle's energy from the gas. RPBE has no dispersion term, so can put a state that dispersion binds, as it does a large adsorbed molecule, far too high. The methods' agreement is therefore also counted without it."], "members": [{"member": "Ge, at the two atoms of one dimer (bare Ge and bare Ge)", "r²SCAN+rVV10": 0.76, "HSE06-D3(BJ)": 0.88, "rev-vdW-DF2": 0.78, "RPBE": 0.76}, {"member": "Si, at the two atoms of one dimer (bare Si and bare Si)", "r²SCAN+rVV10": 0.64, "HSE06-D3(BJ)": 0.73, "rev-vdW-DF2": 0.61, "RPBE": 0.58}], "agreement": {"margin": 0.03, "all methods but RPBE": {"on_each_member's_sign": {"agree": 2, "disagree": 0}, "on_each_pair's_order": {"agree": 1, "disagree": 0}}, "all methods": {"on_each_member's_sign": {"agree": 2, "disagree": 0}, "on_each_pair's_order": {"agree": 1, "disagree": 0}}, "HSE06-D3(BJ) against r²SCAN+rVV10": {"on_each_member's_sign": {"agree": 2, "disagree": 0}, "on_each_pair's_order": {"agree": 1, "disagree": 0}, "mean_difference": 0.105, "mean_absolute_difference_as_percent_of_the_mean_size": 15.0, "mean_absolute_difference_in_changes_between_members_as_percent_of_their_mean_size": 25.0}, "rev-vdW-DF2 against r²SCAN+rVV10": {"on_each_member's_sign": {"agree": 2, "disagree": 0}, "on_each_pair's_order": {"agree": 1, "disagree": 0}, "mean_difference": -0.005, "mean_absolute_difference_as_percent_of_the_mean_size": 3.6, "mean_absolute_difference_in_changes_between_members_as_percent_of_their_mean_size": 41.7}, "RPBE against r²SCAN+rVV10": {"on_each_member's_sign": {"agree": 2, "disagree": 0}, "on_each_pair's_order": {"agree": 1, "disagree": 0}, "mean_difference": -0.03, "mean_absolute_difference_as_percent_of_the_mean_size": 4.3, "mean_absolute_difference_in_changes_between_members_as_percent_of_their_mean_size": 50.0}}}, {"quantity": "the largest rise on the whole way from the reactants to the products, any desorption included, in eV", "methods_and_checks": ["Plane-wave PAW DFT on slabs in the DFT code, with no zero-point terms. A learned potential proposed the structures, r²SCAN+rVV10 converged them, and any other method is a single point on those. This sort of step missed our check against measurements. Against 3 measured activation energies of hydrides' and HCl's sticking on Si(001) and Ge(001), with zero-point terms added and the lowest of our mechanisms for each, r²SCAN+rVV10 was off by 0.33 eV on average (98% of their mean size), and too low in each. On the same structures the error was 0.26 eV (77%) in HSE06-D3(BJ), 0.21 eV (62%) in rev-vdW-DF2, 0.19 eV (57%) in RPBE. An apparent activation energy of sticking is only a rough measure of the saddle's energy from the gas. RPBE has no dispersion term, so can put a state that dispersion binds, as it does a large adsorbed molecule, far too high. The methods' agreement is therefore also counted without it."], "members": [{"member": "Ge, at the two atoms of one dimer (bare Ge and bare Ge)", "r²SCAN+rVV10": 0.76, "HSE06-D3(BJ)": 0.88, "rev-vdW-DF2": 0.78, "RPBE": 0.76}, {"member": "Si, at the two atoms of one dimer (bare Si and bare Si)", "r²SCAN+rVV10": 0.64, "HSE06-D3(BJ)": 0.73, "rev-vdW-DF2": 0.61, "RPBE": 0.58}], "agreement": {"margin": 0.03, "all methods but RPBE": {"on_each_member's_sign": {"agree": 2, "disagree": 0}, "on_each_pair's_order": {"agree": 1, "disagree": 0}}, "all methods": {"on_each_member's_sign": {"agree": 2, "disagree": 0}, "on_each_pair's_order": {"agree": 1, "disagree": 0}}, "HSE06-D3(BJ) against r²SCAN+rVV10": {"on_each_member's_sign": {"agree": 2, "disagree": 0}, "on_each_pair's_order": {"agree": 1, "disagree": 0}, "mean_difference": 0.105, "mean_absolute_difference_as_percent_of_the_mean_size": 15.0, "mean_absolute_difference_in_changes_between_members_as_percent_of_their_mean_size": 25.0}, "rev-vdW-DF2 against r²SCAN+rVV10": {"on_each_member's_sign": {"agree": 2, "disagree": 0}, "on_each_pair's_order": {"agree": 1, "disagree": 0}, "mean_difference": -0.005, "mean_absolute_difference_as_percent_of_the_mean_size": 3.6, "mean_absolute_difference_in_changes_between_members_as_percent_of_their_mean_size": 41.7}, "RPBE against r²SCAN+rVV10": {"on_each_member's_sign": {"agree": 2, "disagree": 0}, "on_each_pair's_order": {"agree": 1, "disagree": 0}, "mean_difference": -0.03, "mean_absolute_difference_as_percent_of_the_mean_size": 4.3, "mean_absolute_difference_in_changes_between_members_as_percent_of_their_mean_size": 50.0}}}, {"quantity": "the saddle's energy from the gas, in eV", "methods_and_checks": ["Plane-wave PAW DFT on slabs in the DFT code, with no zero-point terms. A learned potential proposed the structures, r²SCAN+rVV10 converged them, and any other method is a single point on those. This sort of step missed our check against measurements. Against 3 measured activation energies of hydrides' and HCl's sticking on Si(001) and Ge(001), with zero-point terms added and the lowest of our mechanisms for each, r²SCAN+rVV10 was off by 0.33 eV on average (98% of their mean size), and too low in each. On the same structures the error was 0.26 eV (77%) in HSE06-D3(BJ), 0.21 eV (62%) in rev-vdW-DF2, 0.19 eV (57%) in RPBE. An apparent activation energy of sticking is only a rough measure of the saddle's energy from the gas. RPBE has no dispersion term, so can put a state that dispersion binds, as it does a large adsorbed molecule, far too high. The methods' agreement is therefore also counted without it."], "members": [{"member": "Ge, at the two atoms of one dimer (bare Ge and bare Ge)", "r²SCAN+rVV10": -0.07, "HSE06-D3(BJ)": -0.13, "rev-vdW-DF2": 0.16, "RPBE": 0.59}, {"member": "Si, at the two atoms of one dimer (bare Si and bare Si)", "r²SCAN+rVV10": -0.38, "HSE06-D3(BJ)": -0.52, "rev-vdW-DF2": -0.25, "RPBE": 0.18}], "agreement": {"margin": 0.03, "all methods but RPBE": {"on_each_member's_sign": {"agree": 1, "disagree": 1}, "on_each_pair's_order": {"agree": 1, "disagree": 0}}, "all methods": {"on_each_member's_sign": {"agree": 0, "disagree": 2}, "on_each_pair's_order": {"agree": 1, "disagree": 0}}, "HSE06-D3(BJ) against r²SCAN+rVV10": {"on_each_member's_sign": {"agree": 2, "disagree": 0}, "on_each_pair's_order": {"agree": 1, "disagree": 0}, "mean_difference": -0.1, "mean_absolute_difference_as_percent_of_the_mean_size": 44.4, "mean_absolute_difference_in_changes_between_members_as_percent_of_their_mean_size": 25.8}, "rev-vdW-DF2 against r²SCAN+rVV10": {"on_each_member's_sign": {"agree": 1, "disagree": 1}, "on_each_pair's_order": {"agree": 1, "disagree": 0}, "mean_difference": 0.18, "mean_absolute_difference_as_percent_of_the_mean_size": 80.0, "mean_absolute_difference_in_changes_between_members_as_percent_of_their_mean_size": 32.3}, "RPBE against r²SCAN+rVV10": {"on_each_member's_sign": {"agree": 0, "disagree": 2}, "on_each_pair's_order": {"agree": 1, "disagree": 0}, "mean_difference": 0.61, "mean_absolute_difference_as_percent_of_the_mean_size": 271.1, "mean_absolute_difference_in_changes_between_members_as_percent_of_their_mean_size": 32.3}}}, {"quantity": "the adsorption energy, in eV", "methods_and_checks": ["Plane-wave PAW DFT on slabs in the DFT code, with no zero-point terms. A learned potential proposed the structures, r²SCAN+rVV10 converged them, and any other method is a single point on those. This sort of step missed our check against measurements. Against 3 measured activation energies of hydrides' and HCl's sticking on Si(001) and Ge(001), with zero-point terms added and the lowest of our mechanisms for each, r²SCAN+rVV10 was off by 0.33 eV on average (98% of their mean size), and too low in each. On the same structures the error was 0.26 eV (77%) in HSE06-D3(BJ), 0.21 eV (62%) in rev-vdW-DF2, 0.19 eV (57%) in RPBE. An apparent activation energy of sticking is only a rough measure of the saddle's energy from the gas. RPBE has no dispersion term, so can put a state that dispersion binds, as it does a large adsorbed molecule, far too high. The methods' agreement is therefore also counted without it."], "members": [{"member": "Ge, at the two atoms of one dimer (bare Ge and bare Ge)", "r²SCAN+rVV10": -0.83, "HSE06-D3(BJ)": -1.0, "rev-vdW-DF2": -0.62, "RPBE": -0.17}, {"member": "Si, at the two atoms of one dimer (bare Si and bare Si)", "r²SCAN+rVV10": -1.02, "HSE06-D3(BJ)": -1.25, "rev-vdW-DF2": -0.85, "RPBE": -0.4}], "agreement": {"margin": 0.03, "all methods but RPBE": {"on_each_member's_sign": {"agree": 2, "disagree": 0}, "on_each_pair's_order": {"agree": 1, "disagree": 0}}, "all methods": {"on_each_member's_sign": {"agree": 2, "disagree": 0}, "on_each_pair's_order": {"agree": 1, "disagree": 0}}, "HSE06-D3(BJ) against r²SCAN+rVV10": {"on_each_member's_sign": {"agree": 2, "disagree": 0}, "on_each_pair's_order": {"agree": 1, "disagree": 0}, "mean_difference": -0.2, "mean_absolute_difference_as_percent_of_the_mean_size": 21.6, "mean_absolute_difference_in_changes_between_members_as_percent_of_their_mean_size": 31.6}, "rev-vdW-DF2 against r²SCAN+rVV10": {"on_each_member's_sign": {"agree": 2, "disagree": 0}, "on_each_pair's_order": {"agree": 1, "disagree": 0}, "mean_difference": 0.19, "mean_absolute_difference_as_percent_of_the_mean_size": 20.5, "mean_absolute_difference_in_changes_between_members_as_percent_of_their_mean_size": 21.1}, "RPBE against r²SCAN+rVV10": {"on_each_member's_sign": {"agree": 2, "disagree": 0}, "on_each_pair's_order": {"agree": 1, "disagree": 0}, "mean_difference": 0.64, "mean_absolute_difference_as_percent_of_the_mean_size": 69.2, "mean_absolute_difference_in_changes_between_members_as_percent_of_their_mean_size": 21.1}}}, {"quantity": "the reaction energy, in eV", "methods_and_checks": ["Plane-wave PAW DFT on slabs in the DFT code, with no zero-point terms. A learned potential proposed the structures, r²SCAN+rVV10 converged them, and any other method is a single point on those. This sort of step missed our check against measurements. Against 3 measured activation energies of hydrides' and HCl's sticking on Si(001) and Ge(001), with zero-point terms added and the lowest of our mechanisms for each, r²SCAN+rVV10 was off by 0.33 eV on average (98% of their mean size), and too low in each. On the same structures the error was 0.26 eV (77%) in HSE06-D3(BJ), 0.21 eV (62%) in rev-vdW-DF2, 0.19 eV (57%) in RPBE. An apparent activation energy of sticking is only a rough measure of the saddle's energy from the gas. RPBE has no dispersion term, so can put a state that dispersion binds, as it does a large adsorbed molecule, far too high. The methods' agreement is therefore also counted without it."], "members": [{"member": "Ge, at the two atoms of one dimer (bare Ge and bare Ge)", "r²SCAN+rVV10": -1.73, "HSE06-D3(BJ)": -1.83, "rev-vdW-DF2": -1.35, "RPBE": -0.93}, {"member": "Si, at the two atoms of one dimer (bare Si and bare Si)", "r²SCAN+rVV10": -2.46, "HSE06-D3(BJ)": -2.56, "rev-vdW-DF2": -2.22, "RPBE": -1.77}], "agreement": {"margin": 0.03, "all methods but RPBE": {"on_each_member's_sign": {"agree": 2, "disagree": 0}, "on_each_pair's_order": {"agree": 1, "disagree": 0}}, "all methods": {"on_each_member's_sign": {"agree": 2, "disagree": 0}, "on_each_pair's_order": {"agree": 1, "disagree": 0}}, "HSE06-D3(BJ) against r²SCAN+rVV10": {"on_each_member's_sign": {"agree": 2, "disagree": 0}, "on_each_pair's_order": {"agree": 1, "disagree": 0}, "mean_difference": -0.1, "mean_absolute_difference_as_percent_of_the_mean_size": 4.8, "mean_absolute_difference_in_changes_between_members_as_percent_of_their_mean_size": 0.0}, "rev-vdW-DF2 against r²SCAN+rVV10": {"on_each_member's_sign": {"agree": 2, "disagree": 0}, "on_each_pair's_order": {"agree": 1, "disagree": 0}, "mean_difference": 0.31, "mean_absolute_difference_as_percent_of_the_mean_size": 14.8, "mean_absolute_difference_in_changes_between_members_as_percent_of_their_mean_size": 19.2}, "RPBE against r²SCAN+rVV10": {"on_each_member's_sign": {"agree": 2, "disagree": 0}, "on_each_pair's_order": {"agree": 1, "disagree": 0}, "mean_difference": 0.745, "mean_absolute_difference_as_percent_of_the_mean_size": 35.6, "mean_absolute_difference_in_changes_between_members_as_percent_of_their_mean_size": 15.1}}}]}